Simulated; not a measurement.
{"formula": "CaPdZn", "space_group": "P-62m", "property": "optical response and colour of a metal", "method": {"name": "r²SCAN", "program": "dft", "known_error": "In our tests on 21 metals, its reflectance near 633 nm missed the measured one by 4 percentage points in the median, but by 19 to 28 in copper, TiN and AuAl₂, and in an earlier test by 38 in VN."}, "notes": ["The spectrum is that of independent particles, without local fields or spin–orbit coupling. The free electrons' damping isn't calculated, but taken as 0.1 eV. The transitions between bands are smeared by 0.1 eV, and their lifetimes, which would smooth peaks and dips, are left out.", "A reflectance is a flat surface's at normal incidence, and the colour is that of its mirror reflection in daylight. They and ε are means over polarisations. The film is free-standing and has that mean ε, and the sunlight is AM1.5G. The sphere is far smaller than the wavelength, and a value for a range is a mean over photon energy.", "The lowest plasmon is taken as the first energy at which ε₁ rises through zero with an ε₂ under 2, or under 5 if that zero is sharp. The strongest peak of energy loss can lie far higher. Over 8 eV ε₁ often grazes zero, so the plasmon can be many eV wide, and another zero could have counted. Its energy hasn't been tested against measurement."], "caution": "The crystal's structure or ground state is in some doubt; see the notes after the results.", "values": {"unscreened_plasma_energy_of_free_electrons_eV": 4.58, "least_unscreened_plasma_energy_over_polarisations_eV": 4.5, "polarisation_of_plasmon_and_onset": "none, as they are those of the mean ε", "lowest_plasmon_eV": 10.39, "interband_onset_eV": null, "reflectance_percent": {"450 nm": 51, "550 nm": 68, "633 nm": 74, "650 nm": 75}, "permittivity_at_633_nm": {"ε1": -14, "ε2": 10}, "interband_ε2": {"0.5 eV": 70, "0.75 eV": 53, "1 eV": 37, "1.25 eV": 40, "1.5 eV": 24, "2 eV": 9.4, "3 eV": 6.8, "5 eV": 3.4}, "plasmonic_quality_−ε1/ε2_at_633_nm": 1.3, "colour_CIELAB": {"L*": 86, "a*": 0, "b*": 14, "C*": 14}, "sunlight_absorbed_by_an_opaque_piece_percent": 30, "daylight_through_a_10_nm_film_percent": 41, "width_of_hyperbolic_range_eV": 0.0, "absorption_of_a_small_sphere_in_water_um2_per_um3": {"400 to 700 nm": 31, "700 to 1350 nm": 3.8}, "mean_interband_ε2_from_800_to_2500_nm": 43}, "structure": {"cell": {"a": 7.084, "c": 4.102}, "sites": [["Ca", "3f", 0.4132, 0, 0], ["Pd", "1a", 0, 0, 0], ["Pd", "2d", "1/3", "2/3", 0.5], ["Zn", "3g", 0.7596, 0, 0.5]], "relaxed_in": "r²SCAN", "starting_structure": "a calculated one from the Open Quantum Materials Database"}, "ground_state": {"method": "r²SCAN", "program": "dft", "energy_above_hull_meV_per_atom": 36, "magnetic_order": "none"}, "notes_on_the_results": {"notes": ["The free electrons' plasma energy is 4.58 eV (4.6 across c and 4.5 along c). The mean ε₁ first rises through zero at 7.69 eV, but with an ε₂ of 2.0 that is too damped to count as a plasmon. With such a loss a zero counts only if its width is under a fifth of its energy, and this one's width is 3.18 eV. The lowest zero that is sharp, or has little loss, is the plasmon at 10.39 eV. By axis, the lowest plasmons are: 7.73 eV across c and none under 8 eV (a zero at 2.84 eV is too damped) along c.", "Up to 8 eV, the mean ε₂ of the transitions between bands has a local peak of 7.4 at 3.7 eV. It is already over 1 at 0.3 eV, the lowest energy that is looked at, so no onset is given. A clear window, in which it stays under 1 just above the plasmon, is looked for only where the plasmon lies under 5 eV.", "At 633 nm, by axis, ε is −16 + 10i across c and −9.4 + 11i along c. Depending on the polarisation, it reflects 79% across c and 66% along c, a contrast of 13 points.", "The absorption of a small sphere of it in water has no strong, clear peak between 0.5 and 5 eV, but rises to 121 μm² per μm³ by 5 eV. The sphere's plasmon needs ε₁ near −3.5 and a small ε₂.", "From 2.84 eV to 3.05 eV, ε₁ is negative for one polarisation and positive for another, and that is the widest of several such stretches. But to count as hyperbolic it has to be larger in size than ε₂ in both, and no such range is 0.05 eV wide. Within that stretch it comes nearest at 2.96 eV, where ε is −3.3 + 5.5i across c and 0.97 + 8.8i along c.", "The remaining notes are on the crystal's structure and ground state.", "The crystal lies 36 meV per atom above another structure of this formula, one from the Materials Project in space group Pnma."]}, "run_times": {"this_property": ["r²SCAN single point with independent-particle optics (9 atoms, 396 k-points, 144 bands, k·p interpolation between the k-points): 74 s on 4 vCPUs (Intel Xeon)."]}}